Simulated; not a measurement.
{"material": "amorphous SiO₂/largely crystalline HfO₂ with an oxide layer of 50% W and 50% Zr", "family": "dipole layers between amorphous silica and largely crystalline hafnia", "design": {"dopant": "W", "codopant": "Zr", "share": 50}, "added_cations_1e14_per_cm2": {"W": 3.63, "Zr": 3.63}, "method": "Learned potentials made this structure. NEP89 quenched the two films, and PET-MAD relaxed them, and then, with every mass set to 25 u, melted the middle of the stack at 5000 K, held it at 3200 K for 4.5 ps, cooled it to 1400 K in 9 ps and then to 100 K, and relaxed it. r²SCAN at 500 eV (PAW, Γ point, dipole correction) then relaxed it for up to 12 steps, towards 0.12 eV/Å. Atoms tagged 0 stayed where the potentials put them, and those tagged 2 moved as one body. The undoped stacks' and crystalline oxides' values were calculated beforehand in the DFT code, with the same PAW files. A threshold shift is the vacuum step of a blank, which is the same stack with a layer of HfO₂, less this stack's.", "check_against_measurements": "This method missed its check: for six elements, differences between mean shifts were 0.32 V off, where 0.25 was allowed and predicting no change gives 0.44. That supports a large change's direction, and not its size. The other quantities are unchecked. No measured shift was compared for W. No measured shift was compared for Zr.", "limits": "There is no silicon channel, gate metal or fixed charge, and the layer was put at the interface by hand. The potentials have no explicit long-range electrostatics. PET-MAD's energies favour large dipoles more than r²SCAN's do, so it probably exaggerates differences between layers. The slab's free faces can set its gap. The melt's height is fixed by an assumed volume for each oxide, which the added thickness mostly repeats.", "note": "This is one small glass. Its step scatters from glass to glass by 0.6 to 1.2 V, depending on the layer, so only the mean of many is a prediction. A state's shares are as the DFT code divides it among the atoms, and another division would give other shares.", "zero_of_the_shifts": "The blank only adds HfO₂ to HfO₂, which should shift nothing, yet its vacuum step lies 0.26 ± 0.05 V from that of the stack with no layer, for an unknown cause. So the zero of these shifts is unsure by about that much, and those from the blank were mostly more negative than the measured ones. This layer's mean shift is negative from the blank and positive from the stack with no layer, so the calculation doesn't show which way it moves a threshold.", "threshold_shift_of_all_cells_V": {"mean": -0.053, "standard_error": 0.065, "cells": 128, "mean_from_the_stack_with_no_layer": 0.211}, "r2SCAN": {"vacuum_step_hafnia_less_silica_eV": -1.171, "slab_gap_eV": 3.357, "highest_filled_state_shares": {"O": 0.95, "Si": 0.0, "Hf": 0.04, "W": 0.0, "Zr": 0.0}, "lowest_empty_state_shares": {"O": 0.4, "Si": 0.0, "Hf": 0.05, "W": 0.51, "Zr": 0.04}, "threshold_shift_V": -0.455, "largest_force_left_eV_per_angstrom": 0.091, "dopants": {"W": {"effective_coordination_number": 4.29, "oxygen_bond_angstrom": 1.822, "share_of_its_oxygens_on_Si": 0.06, "share_of_its_oxygens_on_Hf": 0.5}, "Zr": {"effective_coordination_number": 4.71, "oxygen_bond_angstrom": 2.031, "share_of_its_oxygens_on_Si": 0.5, "share_of_its_oxygens_on_Hf": 0.17}}, "Si_O_Si_bridges": 43, "oxygens_on_one_Si": 10, "O_O_bonds": 0}, "structure_from_the_learned_potentials": {"cell_angstrom": [10.5, 10.5, 30.0], "elements": "O Si O O O O O O O O O O O Si Si Si O O Si Si O O O O Si Si O Si Si O Si O Si O O O O Si O Si Si O O O Si O O O O O Si O O O O O O O Si O Si O Si O O Si Si Si Si O O O O Hf O O O Hf O O O Hf O O Hf O O Hf Hf O O Hf O O O O Hf O O O O Hf Hf O Hf O Hf Hf O Hf O O O Hf O O Hf O O Hf O O O Hf Hf O Hf O O O O Hf Hf O O Hf O O O O O Hf O O O W O O O O W O O O W O Zr O O Zr O O O O O O Zr O W O O Zr", "tags": "1001100011101111001100100000111001101100011111010110100111100001110011001211212221112211222111111221212222212112122211212211211122122112211122211111111111111111111111111111", "positions_angstrom": [[9.615, 5.054, 11.182], [8.002, 7.991, 6.063], [7.133, 3.147, 7.434], [7.893, 6.612, 9.522], [1.235, 6.22, 10.653], [8.863, 3.274, 5.526], [6.727, 7.056, 5.676], [1.797, 2.548, 8.513], [1.411, 9.488, 11.27], [5.458, 5.282, 12.854], [2.957, 7.918, 9.745], [3.029, 1.208, 6.599], [9.56, 10.272, 11.937], [6.7, 1.22, 13.99], [0.918, 2.447, 11.891], [2.688, 10.465, 11.608], [7.755, 9.486, 5.401], [6.931, 1.698, 5.177], [4.902, 4.778, 11.427], [0.713, 9.087, 15.73], [6.109, 5.636, 7.809], [7.339, 0.576, 7.537], [0.014, 2.584, 10.542], [2.779, 5.827, 8.414], [5.842, 5.8, 6.222], [6.678, 1.872, 8.304], [9.803, 2.257, 7.982], [6.895, 0.259, 5.978], [4.199, 8.901, 9.526], [0.281, 6.228, 13.169], [0.541, 5.37, 11.838], [10.271, 7.116, 8.194], [10.006, 3.238, 6.663], [10.458, 9.949, 14.542], [4.934, 3.169, 11.252], [5.298, 10.439, 5.981], [6.076, 5.318, 10.379], [6.368, 2.346, 11.339], [10.113, 4.796, 7.109], [2.876, 5.554, 6.815], [8.895, 7.682, 8.852], [6.901, 1.848, 9.881], [7.478, 3.38, 11.821], [5.531, 0.448, 14.835], [10.43, 9.786, 10.65], [7.067, 7.216, 12.19], [8.03, 8.326, 7.647], [3.598, 5.515, 10.903], [1.516, 6.285, 6.23], [2.171, 1.517, 11.4], [9.712, 0.396, 13.433], [4.183, 9.732, 8.146], [6.228, 1.157, 12.416], [0.881, 2.665, 6.014], [4.234, 6.1, 6.091], [9.476, 8.645, 10.009], [3.087, 10.455, 13.152], [3.986, 10.022, 10.697], [2.634, 6.362, 9.919], [3.01, 3.944, 6.621], [10.464, 6.344, 6.77], [6.355, 4.455, 5.406], [4.367, 0.51, 7.184], [0.101, 1.761, 13.14], [0.25, 0.314, 9.41], [6.296, 6.443, 9.213], [2.219, 2.569, 6.933], [7.271, 3.165, 5.821], [0.386, 1.909, 9.132], [5.486, 7.838, 9.43], [9.401, 7.14, 5.764], [5.075, 1.674, 8.087], [7.459, 7.289, 21.154], [9.237, 10.121, 24.395], [9.276, 7.315, 19.237], [0.71, 9.984, 20.628], [5.736, 8.657, 23.002], [9.288, 5.978, 20.746], [2.236, 0.88, 22.815], [2.237, 3.406, 23.004], [7.487, 0.914, 24.771], [6.853, 7.426, 16.644], [4.005, 1.948, 21.238], [0.468, 7.352, 21.187], [7.486, 7.539, 23.292], [3.985, 6.165, 24.763], [5.845, 1.718, 18.993], [5.589, 0.626, 20.701], [2.237, 10.122, 24.397], [3.988, 8.973, 24.823], [9.235, 0.875, 22.812], [7.572, 8.626, 19.517], [7.888, 8.995, 17.394], [0.41, 4.874, 20.531], [0.386, 4.2, 15.24], [4.002, 9.904, 20.7], [7.25, 3.117, 19.183], [3.987, 0.915, 24.767], [2.237, 8.655, 23.004], [4.133, 0.829, 17.064], [5.737, 6.131, 22.81], [1.188, 3.207, 19.54], [3.986, 2.29, 23.296], [9.236, 3.4, 23.007], [5.737, 4.874, 24.392], [7.484, 3.725, 24.822], [3.985, 7.541, 23.293], [9.028, 0.34, 17.425], [7.486, 8.973, 24.818], [0.406, 8.559, 19.269], [2.525, 3.566, 17.207], [0.488, 3.722, 24.822], [4.083, 6.8, 21.024], [5.738, 10.124, 24.395], [9.238, 8.652, 23.004], [0.484, 6.163, 24.772], [9.171, 0.804, 20.74], [2.095, 1.526, 19.102], [9.24, 6.124, 22.811], [2.457, 0.555, 20.772], [2.231, 6.129, 22.813], [3.987, 3.724, 24.821], [7.154, 8.122, 14.725], [2.182, 6.208, 20.588], [0.486, 7.535, 23.297], [1.326, 3.976, 12.25], [5.888, 6.051, 20.476], [7.657, 3.726, 17.38], [0.487, 8.972, 24.823], [7.486, 6.166, 24.763], [0.217, 9.546, 17.261], [2.236, 4.873, 24.395], [7.485, 2.287, 23.297], [5.139, 3.798, 16.668], [5.887, 9.767, 18.973], [0.487, 2.287, 23.296], [5.736, 3.407, 23.001], [9.197, 9.889, 19.247], [5.4, 4.419, 19.31], [7.434, 10.05, 20.976], [5.739, 0.881, 22.815], [9.237, 4.872, 24.395], [0.484, 0.912, 24.767], [7.548, 2.112, 21.136], [1.951, 7.399, 19.056], [4.032, 4.401, 17.927], [0.26, 7.553, 15.639], [2.162, 1.861, 15.345], [6.38, 7.064, 18.766], [7.697, 4.801, 20.365], [0.955, 2.885, 16.288], [2.791, 4.477, 19.634], [4.648, 8.074, 13.43], [8.303, 6.067, 16.331], [6.03, 7.114, 13.684], [6.792, 2.741, 14.518], [7.855, 5.288, 11.892], [3.907, 6.037, 17.531], [0.372, 2.116, 21.123], [3.452, 0.263, 15.022], [2.295, 9.326, 15.673], [10.166, 1.606, 16.283], [8.174, 5.25, 13.918], [5.304, 8.946, 16.557], [8.894, 1.779, 18.924], [8.231, 0.624, 14.049], [9.855, 5.978, 14.925], [5.797, 6.083, 15.368], [5.682, 0.032, 17.293], [7.206, 0.919, 16.788], [0.183, 3.522, 17.889], [6.957, 4.323, 15.65]]}, "structure_after_r2SCAN": {"cell_angstrom": [10.5, 10.5, 30.0], "elements": "O Si O O O O O O O O O O O Si Si Si O O Si Si O O O O Si Si O Si Si O Si O Si O O O O Si O Si Si O O O Si O O O O O Si O O O O O O O Si O Si O Si O O Si Si Si Si O O O O Hf O O O Hf O O O Hf O O Hf O O Hf Hf O O Hf O O O O Hf O O O O Hf Hf O Hf O Hf Hf O Hf O O O Hf O O Hf O O Hf O O O Hf Hf O Hf O O O O Hf Hf O O Hf O O O O O Hf O O O W O O O O W O O O W O Zr O O Zr O O O O O O Zr O W O O Zr", "tags": "1001100011101111001100100000111001101100011111010110100111100001110011001211212221112211222111111221212222212112122211212211211122122112211122211111111111111111111111111111", "positions_angstrom": [[9.642, 5.102, 11.133], [8.002, 7.991, 6.063], [7.133, 3.147, 7.434], [7.898, 6.61, 9.52], [1.242, 6.261, 10.588], [8.863, 3.274, 5.526], [6.727, 7.056, 5.676], [1.797, 2.548, 8.513], [1.458, 9.533, 11.279], [5.505, 5.38, 12.864], [2.991, 7.936, 9.742], [3.029, 1.208, 6.599], [9.613, 10.305, 11.935], [6.839, 1.35, 13.981], [0.969, 2.503, 11.843], [2.734, 10.524, 11.596], [7.755, 9.486, 5.401], [6.931, 1.698, 5.177], [4.923, 4.837, 11.46], [0.887, 9.212, 15.682], [6.109, 5.636, 7.809], [7.339, 0.576, 7.537], [0.018, 2.601, 10.527], [2.779, 5.827, 8.414], [5.842, 5.8, 6.222], [6.678, 1.872, 8.304], [9.803, 2.257, 7.982], [6.895, 0.259, 5.978], [4.228, 8.92, 9.529], [0.34, 6.336, 13.086], [0.565, 5.425, 11.785], [10.271, 7.116, 8.194], [10.006, 3.238, 6.663], [10.578, 10.039, 14.511], [4.968, 3.224, 11.309], [5.298, 10.439, 5.981], [6.068, 5.352, 10.374], [6.413, 2.416, 11.337], [10.113, 4.796, 7.109], [2.876, 5.554, 6.815], [8.895, 7.682, 8.852], [6.894, 1.876, 9.879], [7.525, 3.47, 11.765], [5.675, 0.602, 14.852], [10.466, 9.794, 10.646], [7.076, 7.304, 12.113], [8.03, 8.326, 7.647], [3.609, 5.554, 10.927], [1.516, 6.285, 6.23], [2.214, 1.568, 11.337], [9.809, 0.468, 13.408], [4.183, 9.732, 8.146], [6.342, 1.23, 12.421], [0.881, 2.665, 6.014], [4.234, 6.1, 6.091], [9.496, 8.65, 10.008], [3.175, 10.586, 13.13], [4.027, 10.044, 10.696], [2.662, 6.383, 9.909], [3.01, 3.944, 6.621], [10.464, 6.344, 6.77], [6.355, 4.455, 5.406], [4.367, 0.51, 7.184], [0.188, 1.826, 13.11], [0.274, 0.317, 9.401], [6.298, 6.457, 9.204], [2.219, 2.569, 6.933], [7.271, 3.165, 5.821], [0.39, 1.912, 9.125], [5.516, 7.863, 9.42], [9.401, 7.14, 5.764], [5.075, 1.674, 8.087], [7.705, 7.509, 21.071], [9.495, 10.358, 24.31], [9.512, 7.531, 19.151], [0.973, 10.247, 20.495], [5.995, 8.895, 22.917], [9.527, 6.212, 20.664], [2.495, 1.118, 22.73], [2.496, 3.643, 22.918], [7.746, 1.152, 24.686], [6.991, 7.632, 16.585], [4.269, 2.197, 21.15], [0.711, 7.607, 21.096], [7.744, 7.776, 23.206], [4.244, 6.402, 24.678], [6.071, 1.936, 18.909], [5.838, 0.857, 20.625], [2.496, 10.36, 24.311], [4.246, 9.21, 24.738], [9.493, 1.112, 22.727], [7.808, 8.838, 19.438], [8.085, 9.174, 17.298], [0.66, 5.126, 20.465], [0.489, 4.358, 15.138], [4.235, 10.151, 20.621], [7.475, 3.336, 19.083], [4.246, 1.152, 24.681], [2.496, 8.893, 22.919], [4.298, 1.014, 17.04], [5.996, 6.369, 22.725], [1.4, 3.459, 19.47], [4.245, 2.527, 23.211], [9.495, 3.638, 22.922], [5.995, 5.112, 24.307], [7.742, 3.962, 24.736], [4.244, 7.778, 23.208], [9.222, 0.539, 17.343], [7.744, 9.21, 24.733], [0.64, 8.773, 19.192], [2.705, 3.91, 17.047], [0.746, 3.959, 24.736], [4.334, 7.015, 20.934], [5.996, 10.361, 24.31], [9.497, 8.889, 22.918], [0.742, 6.4, 24.686], [9.404, 1.028, 20.647], [2.386, 1.839, 19.017], [9.499, 6.362, 22.726], [2.71, 0.822, 20.683], [2.49, 6.366, 22.728], [4.246, 3.962, 24.736], [7.206, 8.308, 14.629], [2.43, 6.456, 20.497], [0.745, 7.773, 23.212], [1.364, 4.039, 12.184], [6.134, 6.253, 20.393], [7.88, 3.905, 17.264], [0.746, 9.209, 24.738], [7.745, 6.403, 24.678], [0.396, 9.693, 17.192], [2.495, 5.11, 24.31], [7.744, 2.525, 23.212], [5.331, 3.959, 16.615], [6.129, 9.987, 18.917], [0.746, 2.524, 23.21], [5.995, 3.644, 22.916], [9.421, 10.099, 19.167], [5.618, 4.638, 19.232], [7.685, 10.271, 20.907], [5.998, 1.118, 22.729], [9.495, 5.11, 24.31], [0.743, 1.15, 24.682], [7.786, 2.344, 21.045], [2.192, 7.627, 18.96], [4.232, 4.642, 17.845], [0.478, 7.665, 15.579], [2.367, 2.086, 15.267], [6.609, 7.274, 18.695], [7.954, 5.024, 20.25], [1.142, 3.102, 16.21], [3.013, 4.733, 19.525], [4.677, 8.181, 13.394], [8.432, 6.265, 16.247], [6.085, 7.253, 13.638], [6.934, 2.882, 14.459], [7.892, 5.376, 11.846], [4.208, 6.286, 17.444], [0.62, 2.353, 21.036], [3.593, 0.454, 14.984], [2.462, 9.503, 15.633], [10.404, 1.772, 16.228], [8.266, 5.386, 13.852], [5.457, 9.132, 16.546], [9.115, 1.99, 18.833], [8.352, 0.728, 14.059], [9.976, 6.145, 14.869], [5.929, 6.253, 15.322], [5.861, 0.236, 17.237], [7.398, 1.11, 16.732], [0.388, 3.719, 17.812], [7.1, 4.487, 15.57]]}, "run_times": ["melt and quench of 2 cells with the learned potential PET-MAD, 64 runs (172 atoms): 2,809 to 6,011 s each on 4 vCPUs (AMD EPYC, Intel Xeon).", "r²SCAN relaxation, 128 runs (172 atoms): 131 to 934 s each on 16 vCPUs (AMD EPYC, Intel Xeon).", "HSE06 single point, 4 runs (172 atoms): 763 to 1,164 s each on 16 vCPUs (Intel Xeon)."]}